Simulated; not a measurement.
{"formula": "Y5Rh2Te", "space_group": "I4/mcm", "property": "plasma frequency and Fermi velocity", "method": {"name": "r²SCAN", "program": "The DFT code and BoltzTraP2 26.3.1", "known_error": "In our tests on 28 metals, its plasma frequencies missed the measured ones by 13% in the median and were mostly too high, most of all in the magnets Fe and FeSn, at 1.7 and 2.6 times the measured."}, "notes": ["BoltzTraP2 interpolated the bands from 2266 irreducible k-points. The sums over the Fermi surface are at 300 K, without spin–orbit coupling. The plasma frequency is Drude's, unscreened. All electrons are taken to have one mean free path λ, which isn't calculated. Correlations that make electrons heavier are left out."], "values": {"plasma_frequency_eV": 1.94, "rms_fermi_velocity_1e5_m_per_s": 1.98, "resistivity_times_mean_free_path_1e-16_ohm_m2": 29.1, "lowest_plasma_frequency_eV": 1.8, "highest_plasma_frequency_eV": 2.21, "resistivity_times_mean_free_path_along_best_axis_1e-16_ohm_m2": 23.4, "resistivity_times_mean_free_path_along_worst_axis_1e-16_ohm_m2": 33.2}, "structure": {"cell": {"a": 7.697, "c": 13.713}, "sites": [["Y", "4c", 0, 0, 0], ["Y", "16l", 0.1544, 0.6544, 0.1359], ["Rh", "8h", 0.3569, 0.8569, 0], ["Te", "4a", 0, 0, 0.25]], "relaxed_in": "r²SCAN", "starting_structure": "a calculated one from the Alexandria database"}, "ground_state": {"method": "r²SCAN", "program": "dft", "energy_above_hull_meV_per_atom": 36, "magnetic_order": "none", "kind_of_order_is_decided_in_this_method": false}, "notes_on_the_results": {"notes": ["The plasma frequency is 1.80 eV in the ab plane and 2.21 along c, with a root mean square of 1.94. On their own k-mesh, these sums have 0.94 states per eV and atom at the Fermi level.", "The resistivity times λ is 33.2 × 10⁻¹⁶ Ω m² in the ab plane and 23.4 along c, with a harmonic mean of 29.1."]}, "run_times": {"this_property": ["r²SCAN single point with band energies, 13 runs (16 atoms, 5×5×5 k-mesh): from 7 s (bands at 27 k-points) to 92 s (bands at 320 k-points) on 16 vCPUs, summing to 8.9 min.", "BoltzTraP2, band interpolation and Boltzmann transport, 6 runs (16 atoms, 8 bands): from 2 s (27 irreducible k-points) to 40 s (2,266 irreducible k-points) on 4 vCPUs (Intel Xeon), summing to 59 s.", "Together these used 2.4 vCPU-hours."]}}